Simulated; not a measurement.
{"formula": "Cs3SbSe3", "space_group": "P2_13", "property": "Bader charges", "method": {"name": "r²SCAN+rVV10, with Bader's analysis of the density", "program": "our DFT code", "known_error": "In our tests on over 100 crystals, our DFT code's and VASP's mean charges of an element differed by 0.01 e in the median, and by about 0.3 e at most, in perchlorates, where our DFT code's match a calculation with all the electrons."}, "notes": ["A Bader charge is not an oxidation state: in a salt it's usually smaller, and in an alloy it also counts how the atoms share the space.", "Our own script averages the atoms' charges, and gives any maximum of the density on a bond between two like atoms of a non-metal or metalloid to those atoms.", "The values leave out spin–orbit coupling.", "The remaining notes are on the crystal's structure and ground state.", "The gap in r²SCAN+rVV10 is typically 20 to 30% too narrow, by our tests."], "structure": {"cell": {"a": 10.542}, "sites": [["Cs", "4a", 0.0707, 0.0707, 0.0707], ["Cs", "4a", 0.3119, 0.3119, 0.3119], ["Cs", "4a", 0.8187, 0.8187, 0.8187], ["Sb", "4a", 0.5289, 0.5289, 0.5289], ["Se", "12b", 0.0059, 0.2031, 0.3984]], "relaxed_in": "r²SCAN+rVV10", "starting_structure": "a measured one from the Crystallography Open Database"}, "values": {"mean_charges_e": {"Cs": 0.78, "Sb": 0.78, "Se": -1.04}, "mean_basin_volumes_Å3": {"Cs": 40.4, "Sb": 36.8, "Se": 44.4}}, "ground_state": {"method": "r²SCAN+rVV10", "program": "our DFT code", "energy_above_hull_meV_per_atom": 0, "magnetic_order": "none"}, "run_times": {"this_property": ["Our DFT code, r²SCAN+rVV10 single point with Bader charges (28 atoms, 32 k-points): 26 s on 16 vCPUs (AMD EPYC)."]}}